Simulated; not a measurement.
{"formula": "CaAuO2", "space_group": "C2/m", "property": "relaxed structure and formation energy", "method": {"name": "r²SCAN", "program": "dft", "known_error": "On oxides and halides in our tests, it missed measured formation enthalpies by 0.07 eV per atom and volumes by 1% on average. Its competing phases and elements may have used any of our builds. Put on one zero, their energies agreed within 0.13 meV per atom in nine of ten, but about one magnetic run in fifty ended in another state."}, "notes": ["A learned potential took the relaxation's first steps, and DFT finished it. No distortion of lower symmetry was looked for, except any that an order of spins or orbitals brings, so the crystal may be unstable against one.", "The values with spin–orbit coupling rest on a further run, with no atom moved. All the others leave it out.", "The hull is built from a list of measured and predicted phases of these elements, in the same method. Most of those were relaxed by a learned potential and then loosely by DFT, which in a few left the potential's cell as it was.", "In our tests the cohesive energies of 22 transition metals missed by 0.4 eV per atom on average, and a compound carries its elements' errors in proportion.", "A label such as Au1 counts that element's sites, in the structure's order.", "The formation energy is relative to fcc Ca, fcc Au and O₂ molecules.", "In our tests on compounds of Rh, Ir, Pd, Pt or Au with oxygen or a halogen, the gap in r²SCAN was typically 30 to 50% narrower than HSE06's, which may itself be too wide."], "structure": {"cell": {"a": 6.838, "b": 9.552, "c": 3.443, "beta": 89.82}, "sites": [["Ca", "4e", 0.25, 0.25, 0], ["Au", "2c", 0, 0, 0.5], ["Au", "2d", 0, 0.5, 0.5], ["O", "4h", 0, 0.213, 0.5], ["O", "4i", 0.2497, 0, 0.8154]], "relaxed_in": "r²SCAN", "before_relaxation": {"source": "a calculated one from the Alexandria database", "space_group": "C2/m", "cell": {"a": 6.922, "b": 9.65, "c": 3.489, "beta": 90.01}, "sites": [["Ca", "4e", 0.25, 0.25, 0], ["Au", "2c", 0, 0, 0.5], ["Au", "2d", 0, 0.5, 0.5], ["O", "4h", 0, 0.2149, 0.5], ["O", "4i", 0.2511, 0, 0.82]]}}, "values": {"formation_energy_eV_per_atom": -1.71, "energy_above_hull_meV_per_atom": 84, "cohesive_energy_eV_per_atom": 4.51, "band_gap_eV": 1.59, "gap_is_direct": false, "least_direct_gap_eV": 1.76, "density_g_per_cm3": 7.95, "volume_Å3_per_atom": 14.06, "magnetic_order": "none", "formation_energy_with_spin_orbit_eV_per_atom": -1.717, "band_gap_with_spin_orbit_eV": 1.55, "least_direct_gap_with_spin_orbit_eV": 1.67, "dimensions_of_bonding": 3, "is_polar": false, "nearest_neighbours_Å": {"Au–O": 2.02, "Ca–O": 2.45}, "neighbours": {"Ca": "6 O (2 at 2.45, 2 at 2.46 and 2 at 2.47 Å) [CaO₆ octahedron, angles 71 to 109°]", "Au1": "6 O (4 at 2.03 and 2 at 2.91 Å) [AuO₄ square]", "Au2": "6 O (2 at 2.02, 2 at 2.74 and 2 at 2.92 Å, the nearest two 180° apart)", "O1": "2 Au at 2.03 and 2.74 Å and 4 Ca (2 at 2.45 and 2 at 2.46 Å)", "O2": "4 Au (2 at 2.02 to 2.03 and 2 at 2.91 to 2.92 Å, the nearest two 115° apart) and 2 Ca at 2.47 Å"}, "shortest_distances_of_other_pairs_Å": {"Ca–Au": 3.4, "Ca–Ca": 3.42, "Au–Au": 3.42}, "lowest_mixture_of_other_formulas": [{"formula": "CaAu2O4", "space_group": "I4_1/a", "share_of_atoms": 0.583, "formation_energy_eV_per_atom": -1.237, "structure_is_from": "the Materials Project"}, {"formula": "CaO", "space_group": "Fm-3m", "share_of_atoms": 0.333, "formation_energy_eV_per_atom": -3.219, "structure_is_from": "the Materials Project"}, {"formula": "Au", "share_of_atoms": 0.083}], "energy_above_that_mixture_meV_per_atom": 84}, "notes_on_the_results": {"notes": ["Through its 6 O, Ca shares edges with 4 Ca and 8 Au, and corners with 6 Ca (Ca–O–Ca 150 to 163°). Through its 6 O, each Au shares edges with 8 Ca and 4 Au, and corners with 6 Au (Au–O–Au 158 to 180°).", "Another structure of this formula, one built by analogy with a form of CaAgO₂, in space group Cmme, lies 59 meV per atom above the crystal.", "No moments survive from a start with parallel spins.", "The band gap is indirect, from a point near k = (0.12, 0.61, −0.46) to the zone-boundary point k = (0.5, 0.5, 0.5). The least direct gap lies at a point near k = (0.38, 0.55, −0.45). Here k is in the reciprocal axes of the conventional cell."]}, "run_times": {"relaxation_and_ground_state": ["The learned potential PET-MAD, first guess at the structure, which DFT may not use (8 atoms): 14 s on 4 vCPUs (AMD EPYC).", "r²SCAN single point, 3 runs (8 atoms): from 5 s (54 k-points) to 12 s (336 k-points) on 4 vCPUs (AMD EPYC), summing to 28 s.", "r²SCAN relaxation (8 atoms, 96 k-points, 5 steps): 10 s on 4 vCPUs (AMD EPYC).", "r²SCAN single point with band energies, 4 runs (8 atoms, 96 k-points): from 7 s (bands at 16 k-points) to 13 s (bands at 133 k-points) on 4 vCPUs (AMD EPYC), summing to 36 s.", "r²SCAN+SOC single point with band energies (8 atoms, 54 k-points, bands at 13 k-points): 15 s on 4 vCPUs (AMD EPYC).", "Together these used 6.9 vCPU-minutes."]}}